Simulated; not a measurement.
{"formula": "Mg2Au3Zn", "space_group": "P4/mmm", "property": "relaxed structure and formation energy", "method": {"name": "r²SCAN", "program": "dft", "known_error": "On alloys and other crystals with few anions or none in our tests, it missed measured formation enthalpies by 0.05 eV per atom and volumes by 1.5% on average. Its competing phases and elements may have used any of our builds. Put on one zero, their energies agreed within 0.13 meV per atom in nine of ten, but about one magnetic run in fifty ended in another state."}, "notes": ["A learned potential took the relaxation's first steps, and DFT finished it. No distortion of lower symmetry was looked for, except any that an order of spins or orbitals brings, so the crystal may be unstable against one.", "The values with spin–orbit coupling rest on a further run, with no atom moved. All the others leave it out.", "The hull is built from a list of measured and predicted phases of these elements, in the same method. Most of those were relaxed by a learned potential and then loosely by DFT, which in a few left the potential's cell as it was.", "In our tests the cohesive energies of 22 transition metals missed by 0.4 eV per atom on average, and a compound carries its elements' errors in proportion.", "The states at the Fermi level are averaged over about 0.1 eV.", "A label such as Au1 counts that element's sites, in the structure's order.", "The formation energy is relative to hcp Mg, fcc Au and hcp Zn.", "Our list of phases has no other structure of this formula, so none was compared."], "structure": {"cell": {"a": 3.234, "c": 9.658}, "sites": [["Mg", "2g", 0, 0, 0.1722], ["Au", "1c", 0.5, 0.5, 0], ["Au", "2h", 0.5, 0.5, 0.3436], ["Zn", "1b", 0, 0, 0.5]], "relaxed_in": "r²SCAN", "before_relaxation": {"source": "a calculated one from the Alexandria database", "space_group": "P4/mmm", "cell": {"a": 3.31, "c": 9.526}, "sites": [["Mg", "2g", 0, 0, 0.1717], ["Au", "1c", 0.5, 0.5, 0], ["Au", "2h", 0.5, 0.5, 0.3419], ["Zn", "1b", 0, 0, 0.5]]}}, "values": {"formation_energy_eV_per_atom": -0.487, "energy_above_hull_meV_per_atom": 3, "cohesive_energy_eV_per_atom": 3.01, "band_gap_eV": 0.0, "states_at_fermi_level_per_eV_per_atom": 0.25, "unenhanced_sommerfeld_coefficient_mJ_per_K2_per_mol_of_atoms": 0.59, "density_g_per_cm3": 11.59, "volume_Å3_per_atom": 16.83, "magnetic_order": "none", "formation_energy_with_spin_orbit_eV_per_atom": -0.493, "band_gap_with_spin_orbit_eV": 0.0, "states_at_fermi_level_with_spin_orbit_per_eV_per_atom": 0.25, "dimensions_of_bonding": 3, "is_polar": false, "nearest_neighbours_Å": {"Au–Zn": 2.74, "Mg–Au": 2.82}, "neighbours": {"Mg": "8 Au (4 at 2.82 and 4 at 2.83 Å), 1 Zn at 3.17 Å and 5 Mg (4 at 3.23 and 1 at 3.33 Å)", "Au1": "8 Mg at 2.83 Å and 6 Au (4 at 3.23 and 2 at 3.32 Å)", "Au2": "4 Zn at 2.74 Å, 4 Mg at 2.82 Å and 6 Au (1 at 3.02, 4 at 3.23 and 1 at 3.32 Å)", "Zn": "8 Au at 2.74 Å and 2 Mg at 3.17 Å"}, "shortest_distances_of_other_pairs_Å": {"Zn–Zn": 3.23}, "lowest_mixture_of_other_formulas": [{"formula": "MgAu2Zn", "space_group": "P6_3/mmc", "share_of_atoms": 0.667, "formation_energy_eV_per_atom": -0.431, "structure_is_from": "OQMD"}, {"formula": "MgAu", "space_group": "Pm-3m", "share_of_atoms": 0.333, "formation_energy_eV_per_atom": -0.61, "structure_is_from": "the Materials Project"}], "energy_above_that_mixture_meV_per_atom": 3}, "notes_on_the_results": {"notes": ["The relaxed crystal is itself among the listed phases, one from Alexandria.", "No lower state came from starting with parallel spins."]}, "run_times": {"relaxation_and_ground_state": ["The learned potential PET-MAD, first guess at the structure, which DFT may not use (6 atoms): 12 s on 4 vCPUs (AMD EPYC).", "r²SCAN single point, 5 runs (6 atoms): from 7 s (324 k-points, light settings) to 11 s (864 k-points) on 4 vCPUs (AMD EPYC), summing to 44 s.", "r²SCAN relaxation (6 atoms, 384 k-points, 6 steps): 11 s on 4 vCPUs (AMD EPYC).", "r²SCAN relaxation (6 atoms, 864 k-points, 5 steps): 9 s on 16 vCPUs (AMD EPYC).", "r²SCAN single point with band energies (6 atoms, 432 k-points, bands at 205 k-points): 19 s on 4 vCPUs (AMD EPYC).", "r²SCAN single point with density of states (6 atoms, 243 k-points, 1,944-point k-mesh for the density of states): 11 s on 4 vCPUs (AMD EPYC).", "r²SCAN+SOC single point with density of states (6 atoms, 243 k-points, 1,944-point k-mesh for the density of states): 14 s on 16 vCPUs (AMD EPYC).", "Together these used 13 vCPU-minutes."]}}